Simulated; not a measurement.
{"material": "amorphous Sn₇₈Zn₁₅Ga₇ oxide", "nominal_atomic_percent": {"Ga": 2.49, "O": 64.48, "Sn": 27.71, "Zn": 5.33}, "how_its_cells_were_made": "The learned potential PET-MAD-S 1.6 cooled 6 melts of about 100 atoms (starting temperature 3200 to 3600 K) at 70 to 79 K/ps, with its pressure corrected to DFT's, to 45% of their starting temperature, and then to 300 K in a few ps. VASP, in r²SCAN+rVV10 without spin, then relaxed each glass's atoms and volume at 0 K. Springs kept the hot anions from pairing. So fast a quench leaves more disorder than a real glass has, and the composition may really crystallise or unmix.", "cell": "Number 5 of 6. One cell's values scatter about the glass's.", "atoms_in_the_cell": {"Ga": 2, "O": 65, "Sn": 28, "Zn": 6}, "structure": {"method": "A learned potential's quench, last relaxed in r²SCAN+rVV10 by our DFT code.", "cubic_cell_side_angstrom": 10.855, "positions_angstrom": {"Ga": [[0.35, 4.04, 2.84], [10.53, 2.29, 8.17]], "O": [[6.96, 8.78, 2.02], [0.64, 9.7, 9.91], [3.95, 4.28, 2.75], [1.53, 0.91, 4.87], [5.02, 6.82, 1.73], [3.81, 1.44, 3.07], [3.7, 6.04, 10.65], [10.25, 5.18, 8.03], [3.26, 8.83, 9.68], [1.84, 4.84, 6.17], [4.63, 6.17, 6.29], [8.46, 7.92, 9.84], [6.31, 0.13, 3.92], [1.7, 3.27, 3.85], [1.16, 3.36, 9.05], [10.73, 0.48, 7.48], [5.11, 2.95, 9.42], [6.17, 2.76, 3.33], [7.39, 2.04, 9.95], [9.98, 9.65, 5.16], [6.24, 4.47, 7.78], [10.79, 5.95, 2.96], [2.74, 1.8, 7.42], [6.13, 9.41, 10.33], [0.02, 2.88, 6.41], [2.75, 6.21, 3.92], [6.68, 2.34, 6.03], [5.66, 7.02, 9.39], [1.79, 8.72, 4.7], [6.02, 5.51, 4.25], [5.89, 1.04, 1.26], [0.86, 6.68, 9.79], [10.49, 1.76, 9.99], [1.61, 10.57, 1.93], [2.2, 9.77, 7.33], [8.65, 0.17, 1.71], [7.85, 7.39, 4.75], [5.77, 0.66, 8.27], [1.99, 7.02, 7.33], [7.77, 6.99, 7.44], [1.37, 4.83, 1.24], [10.04, 8.24, 1.42], [3.33, 4.58, 8.6], [7.89, 5.98, 2.44], [8.24, 4.82, 5.71], [10.35, 6.76, 5.49], [3.43, 0.59, 9.65], [8.41, 2.86, 1.59], [9.63, 5.37, 0.26], [4.98, 8.49, 3.9], [3.96, 3.15, 5.44], [4.26, 0.14, 5.78], [0.31, 2.38, 1.85], [9.69, 3.9, 3.93], [2.03, 7.45, 1.57], [5.76, 4.24, 0.76], [10.56, 8.44, 7.68], [8.72, 2.57, 7.65], [8.65, 10.47, 10.14], [8.17, 9.6, 7.53], [5.16, 9.05, 7.43], [3.93, 9.43, 1.35], [8.92, 1.37, 4.42], [7.42, 5.08, 9.9], [3.05, 2.71, 0.47]], "Sn": [[9.13, 5.81, 4.11], [9.08, 8.26, 6.2], [4.78, 2.7, 1.71], [7.61, 1.35, 2.97], [5.2, 5.02, 9.55], [4.11, 5.0, 4.71], [6.75, 8.56, 8.59], [1.79, 1.41, 2.88], [3.18, 5.78, 1.72], [1.93, 2.79, 5.81], [0.25, 6.64, 1.0], [8.91, 2.89, 5.63], [4.61, 8.0, 0.06], [9.9, 10.04, 8.71], [9.03, 6.08, 9.23], [8.89, 1.47, 0.18], [1.58, 8.36, 8.77], [6.7, 2.46, 8.08], [6.35, 7.24, 3.18], [8.43, 9.09, 0.78], [3.16, 2.6, 9.24], [5.2, 1.62, 4.81], [7.73, 4.63, 0.97], [1.44, 5.26, 8.24], [1.5, 6.82, 5.35], [0.85, 10.21, 5.88], [6.57, 5.74, 6.29], [3.94, 10.77, 7.77]], "Zn": [[5.83, 0.58, 10.25], [2.44, 10.33, 0.14], [0.97, 3.12, 0.19], [2.41, 8.95, 2.77], [5.34, 10.13, 2.45], [5.05, 9.18, 5.56]]}}, "density": {"method": "The volume that VASP's r²SCAN+rVV10 gave after the learned potential's quench.", "known_error": "It was 4% from the measured density (root mean square) in 45 oxide glasses and dense films.", "g_per_cm3": 6.36}, "thermal_conductivity": {"method": "Calculated by the harmonic theory of Allen and Feldman, in r²SCAN+rVV10 without spin, by our plane-wave PAW DFT code. That relaxed the cell's atoms again at its volume, to 0.003 eV/Å, and found its force constants by perturbation theory, at 500 eV and Γ. They were interpolated to 4×4×4 wavevectors, with the long-ranged forces of the Born charges. A mode's diffusivity sums its couplings to the others by the heat flux, and we gave that sum's delta function a Gaussian's standard deviation of 1.1 meV, which is four spacings of the lower half of the modes. The modes have Bose–Einstein statistics, and the structure is frozen at every temperature. Anharmonicity, the long free paths of sound waves, any electrons' heat and a film's interfaces are left out.", "known_error": "It usually reads low, and it failed its check on films. For about 55 bulk oxide glasses at room temperature, it gave a median 0.8 of the measured value, and 0.65 to 1.1 for eight in ten. About a quarter of those were measured as diffusivities, which we multiplied by our own heat capacities. For 19 oxide and nitride films the median was 0.8 too, but that range was 0.5 to 1.6, and it predicted the changes between one laboratory's films no better than assuming none. In–Zn and In–Ga–Zn oxides read 0.45 to 0.75, and no oxide of Hf or Zr could be checked. Other temperatures are nearly unchecked, and the cold values can be much lower still, as Si₃N₄'s was at 100 K.", "at_300_k_w_per_m_k": 0.797, "along_x_y_and_z_at_300_k_w_per_m_k": [0.748, 0.765, 0.878], "by_temperature_w_per_m_k": {"100 K": 0.432, "150 K": 0.576, "200 K": 0.677, "250 K": 0.748, "300 K": 0.797, "400 K": 0.858, "500 K": 0.892, "600 K": 0.912}}, "dielectric_response": {"method": "Perturbation theory in r²SCAN+rVV10 by our DFT code, on a shifted 2×2×2 mesh, with the ions' part from the harmonic modes at Γ. One soft mode can dominate that part in a cell.", "known_error": "These weren't themselves checked against measurements. In 356 oxide cells both constants were a median 2% above those of a method in VASP, whose static constant erred by about 25% against measured oxides. That one was 1.6 to 1.8 times too high for five of nine films with much La or Zr, and only 0.4 to 0.6 of the four highest measured constants, those of Nb₂O₅, SrTa₂O₆, LaLuO₃ and a bismuth borate.", "electronic_dielectric_constant": 4.22, "static_dielectric_constant": 14.2, "mean_born_charges_e": {"Ga": 3.11, "O": -2.05, "Sn": 4.06, "Zn": 2.23}}, "run_times": ["r²SCAN+rVV10 relaxation, perturbation theory with a field and Allen–Feldman sums in our DFT code (101 atoms): 740 s on 16 vCPUs (AMD EPYC)."]}